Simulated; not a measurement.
{"formula": "MnCoAs2", "space_group": "P-3m1", "property": "band gap", "method": {"name": "HSE06, without phonons or spin–orbit coupling", "program": "dft", "known_error": "In our tests HSE06 closed several narrow gaps, of up to 0.3 eV, and an optical one of 0.75 eV. A zero can also be false where the real crystal has a lower symmetry."}, "notes": ["The run keeps the crystal's symmetry, so it could miss a gap that needs orbitals or charges to order.", "The remaining notes are on the crystal's structure and ground state.", "r²SCAN puts the magnetic metals Cr, Fe and Co too low in energy beside many of their compounds, so one that has been made can seem unstable, most of all where that element is among its competing phases.", "r²SCAN can give a metal moments that are too large, or that the real one lacks, and can choose the wrong order."], "caution": "The crystal's structure or ground state is in some doubt; see the notes after the results.", "structure": {"cell": {"a": 3.702, "c": 5.206}, "sites": [["Mn", "1a", 0, 0, 0], ["Co", "1b", 0, 0, 0.5], ["As", "2d", "1/3", "2/3", 0.2851]], "relaxed_in": "r²SCAN", "starting_structure": "a calculated one from the Open Quantum Materials Database"}, "values": {"band_gap_eV": 0.0}, "ground_state": {"method": "r²SCAN", "program": "dft", "energy_above_hull_meV_per_atom": 3, "band_gap_eV": 0.0, "magnetic_order": "ferromagnetic"}, "notes_on_the_results": {"notes": ["Neither spin has a gap at the Fermi level in HSE06.", "The remaining notes are on the crystal's structure and ground state.", "The crystal's relaxation moved far from the starting structure.", "The crystal's relaxation began in space group P2_1/m with 8 atoms in the primitive cell, and ended within 0.03 Å of the higher symmetry of space group P-3m1."]}, "run_times": {"this_property": ["HSE06 single point with band energies (4 atoms, 240 k-points, bands at 4 k-points, spin-polarised): 31 s on 16 vCPUs (AMD EPYC).", "HSE06 single point (4 atoms, 240 k-points, spin-polarised): 15 s on 16 vCPUs (AMD EPYC).", "Together these used 12 vCPU-minutes."]}}